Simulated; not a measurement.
{"formula": "RbPuBrCl3", "space_group": "C2/m", "property": "refractive index and optical absorption", "method": {"name": "r²SCAN+rVV10 by independent particles, moved to HSE06's gap, without excitons, local fields, phonons or spin–orbit coupling", "program": "dft", "known_error": "We have no test on magnets, and in our tests on 54 other crystals with direct gaps over 1.2 eV, it missed the refractive index measured below the gap by 3% on average."}, "notes": ["Spin–orbit coupling, which is left out, splits a partly filled f shell, and may change the gap and this spectrum markedly.", "The onsets share the error of HSE06's gap. We have no test on such magnets, and in our tests on four magnetic dioxides of actinides HSE06 missed the measured gap by 0.3 eV on average.", "Coordinates of k are in the reciprocal axes of the conventional cell.", "The remaining notes are on the crystal's structure and ground state.", "A partly filled 5f shell has several states in r²SCAN, and a calculation can end in one that is up to 0.1 eV per atom above the lowest, with another gap and another ranking of the magnetic orders.", "r²SCAN puts the filled 5f levels of plutonium too high and the empty ones too low, so the real gap may be much wider than r²SCAN's, as it was by 1.5 to 2 eV in our tests of three dioxides.", "With spin–orbit coupling a gap in r²SCAN+rVV10 is usually too narrow, so it needn't be nearer the real one than the gap without.", "r²SCAN+rVV10 can choose the wrong magnetic order, or give one to a crystal that really has none."], "caution": "Some of these results are doubtful; see the notes after them.", "structure": {"cell": {"a": 13.689, "b": 7.302, "c": 9.499, "beta": 129.24}, "sites": [["Rb", "4i", 0.1036, 0, 0.3999], ["Pu", "4i", 0.3709, 0, 0.0691], ["Br", "4g", 0, 0.2395, 0], ["Cl", "4i", 0.3989, 0, 0.6043], ["Cl", "8j", 0.1716, 0.226, 0.7758]], "relaxed_in": "r²SCAN+rVV10", "starting_structure": "a calculated one from the Alexandria database"}, "values": {"refractive_index_at_long_wavelengths": 1.74, "electronic_permittivity": 3.02, "refractive_index_at_589_nm": 1.77, "refractive_index_at_589_nm_by_polarisation": {"at 28° from c": 1.74, "along b": 1.78, "at 11° from a": 1.78}, "birefringence_at_long_wavelengths": 0.032, "birefringence_at_589_nm": 0.041, "abbe_number": 34, "onset_of_direct_absorption_at_1_per_μm_eV": 3.31, "onset_above_band_gap_eV": 0.01, "onset_of_direct_absorption_at_10_per_μm_eV": 5.63, "direct_absorption_at_589_nm_per_μm": 0, "efficiency_of_an_ideal_solar_cell_0.5_μm_thick_by_direct_absorption_percent": 1.8}, "ground_state": {"method": "r²SCAN+rVV10", "program": "dft", "energy_above_hull_meV_per_atom": 44, "magnetic_order": "ferromagnetic", "kind_of_order_is_decided_in_this_method": false}, "notes_on_the_results": {"notes": ["Every transition is moved up by 2.36 eV, which makes the least direct gap 3.30 eV, as in HSE06. That is also its band gap.", "The transition across r²SCAN+rVV10's least direct gap, at the zone-boundary point k = (0, 0, 0.5), is forbidden or nearly so: its Kane energy 2|p|²/m is under 0.01 eV. No transition at that point up to 3.0 eV higher has a mean Kane energy of 1 eV.", "Some polarisation reaches 1 per μm at 3.30 eV, and at 3.53 eV all of them do, a spread of 0.22 eV. The first polarisation lies at 8° from a and the last perpendicular to the ab plane, 83° apart. In between, the strongest absorption falls back to 0.87 per μm, at 3.44 eV.", "Up to 10 eV, the mean ε₂, smoothed by 0.1 eV, has peaks of 0.33 at 3.6 eV and 1.1 at 6.5 eV.", "The shift exceeds the gap that it corrects, so the strength of the absorption near the edge is uncertain. Where that absorption is strong, the index is uncertain too, even at long wavelengths. In a magnet one shift for all transitions is crude, and those within an ion's own shell, which colour many such crystals, are missing. With Pu, spin–orbit coupling could lower the edge by anything from almost nothing to about 1.2 eV, and no value from this spectrum is corrected for that. If p, d or f levels of Pu form a band edge, spin–orbit coupling mixes them, which can brighten a weak or forbidden transition, though not one that parity forbids, and can shrink the spread between polarisations. r²SCAN+rVV10 misplaces the f levels of Pu, so the transitions from or to them are unreliable.", "The remaining notes are on the crystal's structure and ground state.", "The ground state's moments on plutonium are the spins alone, without the orbital moments that spin–orbit coupling brings. The real moments on plutonium, and their order, may be quite different, or they may vanish.", "The magnetic order is undecided, since the lowest states are too close to rank with confidence."]}, "run_times": {"this_property": ["HSE06 single point with band energies, 2 runs (12 atoms, 3×3×3 k-mesh, bands at 7 k-points, spin-polarised): 3.8 to 6.8 min each on 16 vCPUs.", "PBEsol+U single point, 2 runs (12 atoms, 2×2×2 k-mesh, spin-polarised): 16 to 28 s each on 4 vCPUs (Intel Xeon).", "PBEsol+U search for the lowest filling of the orbitals (12 atoms, 2×2×2 k-mesh, spin-polarised, light settings): 94 s on 4 vCPUs (Intel Xeon).", "r²SCAN+rVV10 single point with independent-particle optics, 2 runs (12 atoms, 100 k-points, spin-polarised): 1.8 min (1 k-point for the optics, 44 empty bands) and 10 min (89 empty bands, k·p interpolation between the k-points) on 16 vCPUs (Intel Xeon).", "Together these used 6.2 vCPU-hours."]}}